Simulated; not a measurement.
{"formula": "PtAuCl4", "space_group": "P-1", "property": "band gap", "method": {"name": "HSE06, without phonons or spin–orbit coupling, but for the values that name the coupling", "program": "dft", "known_error": "We have no test on such magnets, and in our tests on 44 magnetic insulators of 3d metals HSE06 missed the measured gap by 0.7 eV on average."}, "notes": ["Whether the gap is direct is judged in the zone of the magnetic cell, which is twice as large as the crystal's primitive cell and folds its bands.", "That is with the moments along c, and is only an estimate, since a magnet's band edges may be other states in the two methods.", "The remaining notes are on the crystal's structure and ground state.", "r²SCAN+rVV10 can choose the wrong magnetic order, or give one to a crystal that really has none."], "caution": "The crystal's structure or ground state is in some doubt; see the notes after the results.", "values": {"band_gap_eV": 1.43, "gap_type": "indirect", "least_direct_gap_eV": 1.49, "band_gap_with_spin_orbit_eV": 1.33, "sizes_of_the_largest_moments_within_atomic_spheres_μB": {"Au": 0.45, "Cl": 0.1}}, "structure": {"cell": {"a": 3.621, "b": 6.362, "c": 6.87, "alpha": 72.66, "beta": 77.33, "gamma": 71.69}, "sites": [["Pt", "1a", 0, 0, 0], ["Au", "1b", 0, 0, 0.5], ["Cl", "2i", -0.018, 0.7338, 0.3101], ["Cl", "2i", 0.2225, 0.7256, 0.8158]], "relaxed_in": "r²SCAN+rVV10", "starting_structure": "a calculated one from the Alexandria database"}, "ground_state": {"method": "r²SCAN+rVV10", "program": "dft", "energy_above_hull_meV_per_atom": 73, "band_gap_eV": 0.45, "band_gap_with_spin_orbit_eV": 0.34, "magnetic_order": "antiferromagnetic"}, "notes_on_the_results": {"notes": ["The gap with spin–orbit coupling is HSE06's, less the 0.10 eV that the coupling takes from the gap in r²SCAN+rVV10 on this structure.", "The coupling changes the ground state's gap by at most a third, and on average narrows its direct gaps by under a third of the least one, so the bands are taken not to be inverted by it.", "The remaining notes are on the crystal's structure and ground state.", "The crystal's relaxation moved far from the starting structure.", "Started from a learned potential's guess instead, DFT relaxes the crystal into another form, with space group P-1 and 23.25 Å³ per atom, which is 7 meV per atom lower, and which the energy above the hull doesn't count."]}, "run_times": {"this_property": ["HSE06 single point with band energies (12 atoms, 24 k-points, bands at 11 k-points, spin-polarised): 65 s on 16 vCPUs (Intel Xeon)."]}}